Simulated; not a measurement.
{"formula": "La3Ni4", "space_group": "Cmcm", "property": "Bader charges", "method": {"name": "r²SCAN, with Bader's analysis of the density", "program": "our DFT code", "known_error": "In our tests on over 100 crystals, our DFT code's and VASP's mean charges of an element differed by 0.01 e in the median, and by about 0.3 e at most, in perchlorates, where our DFT code's match a calculation with all the electrons."}, "notes": ["Sites are numbered by element in the order of the structure's list, and are given only where an element's atoms differ by 0.05 e or more.", "A Bader charge is not an oxidation state: in a salt it's usually smaller, and in an alloy it also counts how the atoms share the space.", "Our own script averages the atoms' charges, and gives any maximum of the density on a bond between two like atoms of a non-metal or metalloid to those atoms.", "Electrons between the atoms, as in an electride, count as an atom's unless the density has a maximum there."], "values": {"mean_charges_e": {"La": 1.1, "Ni": -0.83}, "charges_of_unlike_sites_e": {"Ni1": -0.7, "Ni2": -1.11, "Ni3": -0.75}, "mean_basin_volumes_Å3": {"La": 22.9, "Ni": 17.9}}, "structure": {"cell": {"a": 4.351, "b": 9.321, "c": 13.841}, "sites": [["La", "4c", 0, 0.0389, 0.25], ["La", "8f", 0, 0.2553, 0.5981], ["Ni", "4a", 0, 0, 0], ["Ni", "4c", 0, 0.3405, 0.25], ["Ni", "8f", 0, 0.4536, 0.0837]], "relaxed_in": "r²SCAN", "starting_structure": "a calculated one from the Alexandria database"}, "ground_state": {"method": "r²SCAN", "program": "our DFT code", "energy_above_hull_meV_per_atom": 5, "magnetic_order": "none"}, "run_times": {"this_property": ["Our DFT code, r²SCAN single point with Bader charges (14 atoms, 324 k-points): 38 s on 16 vCPUs (AMD EPYC)."]}}